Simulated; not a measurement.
{"fragment": "cyclo[C(CCH3)CCHCHCH]", "formula": "C7H6", "face": "NiSi₂(111)", "about": "Part of a network of reactions for the thermal atomic layer deposition of NiSi2 on itself. The slab was cut from the crystal at rev-vdW-DF2's lattice (a = 5.437 Å), and is 10.9 Å thick, with its lowest 50% of atoms held and Si outermost. In rev-vdW-DF2 it had the lowest surface energy of 18 endings of 9 low-index faces that aren't polar, each in its smallest cell, at chemical potentials midway between those of the film's equilibria with its two neighbouring solids. In rev-vdW-DF2's tests of this slab with Cl, CO and an adatom, a finer k-mesh than the energies' moved an energy of adsorption by up to 0.02 eV (2.5%), a wider cell (where the site was the same) by 0.009 eV (1.1%), and more held layers by 0.01 eV (1.2%), where the percentages are of those energies' mean size.", "method": "Plane-wave PAW DFT. rev-vdW-DF2 made the structures and vibrations, from starts that learned potentials proposed, and r²SCAN+rVV10, optB88-vdW and RPBE are single points on those structures. optB88-vdW is close kin to rev-vdW-DF2, so their agreement shows little, and RPBE has no dispersion, so it binds large fragments too weakly. A star marks what is adsorbed. Each fragment is alone in its cell on a clean face, where a film that grows is crowded and rough. Energies are electronic, with no zero-point energy unless they say so. The slab is Ni36Si72, with its lowest 54 atoms held, in a cell of 1.15 nm² by 30 Å, with a dipole correction. Its k-mesh is 2×2 shifted for structures and 3×3 shifted for energies, which are extrapolated from a Gaussian smearing of 0.2 eV. Each energy had a search for lower electronic states. rev-vdW-DF2's also tested for a magnet, and the other methods have spin only where it found one. Free molecules and solids were relaxed in rev-vdW-DF2 too, in cells and meshes of their own, and each method has one cutoff for them and the slab. Atoms count as bonded within 1.22 times the sum of their covalent radii plus 0.1 Å, and hollows of different stacking aren't told apart. Wavenumbers are with the slab held still, so by the reduced mass the stretch of a bond to one of its atoms is too low, by up to about half where that atom is much the lighter.", "search": "The learned potential PET-MAD relaxed 112 starts, which were made by docking it at random sites. It then tried 96 changes to the lowest. Another learned potential relaxed 144 more starts. DFT relaxed 3 of the proposed structures.", "known_errors": ["Against 9 binding energies of H, O and small molecules on Ru, Rh and Ir, derived from measurements, the mean absolute error was 0.33 eV (29% of the mean size) in rev-vdW-DF2, 0.49 (43%) in r²SCAN+rVV10, 0.33 (29%) in optB88-vdW and 0.29 (25%) in RPBE. In rev-vdW-DF2, all of them were too strong. RPBE's error is mostly that of NH₃ and two alkanes, which it binds too weakly or not at all. In rev-vdW-DF2, 7 differences between them of over 0.2 eV (0.61 on average) were 25% off, and 100% had the right sign. So rev-vdW-DF2 missed our pass mark (0.2 eV and 25%, with differences under 50% off and 85% right in sign). Trends between faces are barely tested. No measured case had a halogen, a precursor or a large ligand, or was on Mo or a compound.", "A random 75 early fragments were searched again, about three times as hard and from another seed. In rev-vdW-DF2 that found a state over 0.1 eV lower (3% of a mean formation energy) in 6 of them, by at most 0.8 eV. The larger ones among them had had about 50 to 65 starts on PET-MAD, where later ones have 112."], "first_starts_that_became_something_else_on_PET-MAD": {"[CH3][C]1[C]2[CH][CH][CH][C]12*": 3}, "formation_energy_eV": {"reaction": "7 CH4(g) → cyclo[C(CCH3)CCHCHCH]* + 11 H2(g)", "rev-vdW-DF2": 7.66, "r²SCAN+rVV10": 8.57, "optB88-vdW": 7.59, "RPBE": 9.58, "range": "1.99 eV, 24% of their mean size (0.98 eV without RPBE)", "signs": "agree"}, "in_rev-vdW-DF2": {"bonded": "C to 1 Si (×2); C to 1 Ni and 1 Si", "bonds_to_the_slab_Å": {"C5–Si(s)": [1.85], "C7–Si(s)": [1.95], "C7–Ni(s)": [2.05], "C8–Si(s)": [2.03]}, "own_bonds_Å": {"C1–C5": 1.5, "C5–C6": 1.38, "C6–C7": 1.49, "C7–C8": 1.51, "C8–C10": 1.47, "C6–C12": 1.46, "C10–C12": 1.36}, "bader_charge_e": -1.82, "bader_charges_e": {"C1": 0.03, "C5": -0.71, "C6": -0.01, "C7": -0.75, "C8": -0.47, "C10": -0.02, "C12": -0.04}, "work_function_eV": {"clean": 4.74, "with_it": 4.25}, "d_band_centre_of_the_bonded_atoms_when_clean_eV": -2.67, "largest_move_of_a_slab_atom_Å": 0.22, "poses_and_their_eV_above_it_on_the_structures_mesh": [["C to 1 Si (×2); C to 1 Ni and 1 Si", 0.0], ["C to 1 Si (×2)", 0.09], ["C to 1 Si; C to 1 Ni and 1 Si", 0.3]], "structure_Å": "C1 0.00 0.00 2.72; H2 -0.67 0.82 2.41; H3 -0.27 -0.30 3.74; H4 1.02 0.42 2.73; C5 -0.10 -1.14 1.75; C6 -0.03 -2.47 2.11; C7 -0.16 -3.61 1.16; C8 0.79 -4.65 1.72; H9 0.54 -5.71 1.61; C10 1.10 -4.21 3.09; H11 1.70 -4.80 3.78; C12 0.56 -2.99 3.33; H13 0.69 -2.41 4.25; Si(s) 0.06 -0.92 -0.08; Ni(s) 0.14 -3.16 -0.81; Si(s) -1.72 -4.25 0.18; Si(s) 1.99 -4.38 0.10"}, "run_times": ["a search for a fragment's poses with the learned potential PET-MAD (121 atoms): 1,211 s on 16 vCPUs (AMD EPYC).", "relaxations with a learned potential, and not DFT (121 atoms): 62 s on one shared H100.", "rev-vdW-DF2 relaxation of a slab, 4 runs (108 to 121 atoms): 33 to 285 s each on 16 vCPUs (AMD EPYC).", "rev-vdW-DF2 single point on a slab, with a search for lower electronic states, 4 runs (108 to 121 atoms): 26 to 473 s each on 16 vCPUs (AMD EPYC).", "r²SCAN+rVV10 single point on a slab, with a search for lower electronic states, 2 runs (108 to 121 atoms): 154 to 307 s each on 16 vCPUs (AMD EPYC).", "optB88-vdW single point on a slab, with a search for lower electronic states, 2 runs (108 to 121 atoms): 47 to 283 s each on 16 vCPUs (AMD EPYC, Intel Xeon).", "RPBE single point on a slab, with a search for lower electronic states, 2 runs (108 to 121 atoms): 34 to 63 s each on 16 vCPUs (AMD EPYC).", "rev-vdW-DF2 force constants of an adsorbate by finite differences in the DFT code, 3 runs (121 atoms): 458 to 573 s each on 16 vCPUs (AMD EPYC)."]}